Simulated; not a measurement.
{"formula": "Ca5Au2Ga2", "space_group": "Cmce", "property": "optical response and colour of a metal", "method": {"name": "r²SCAN", "program": "dft", "known_error": "In our tests on 21 metals, its reflectance near 633 nm missed the measured one by 4 percentage points in the median, but by 19 to 28 in copper, TiN and AuAl₂, and in an earlier test by 38 in VN."}, "notes": ["The spectrum is that of independent particles, without local fields or spin–orbit coupling. The free electrons' damping isn't calculated, but taken as 0.1 eV. The transitions between bands are smeared by 0.1 eV, and their lifetimes, which would smooth peaks and dips, are left out.", "A reflectance is a flat surface's at normal incidence, and the colour is that of its mirror reflection in daylight. They and ε are means over polarisations. The film is free-standing and has that mean ε, and the sunlight is AM1.5G. The sphere is far smaller than the wavelength, and a value for a range is a mean over photon energy.", "r²SCAN puts the filled d bands of Au too high, so any transitions from them begin too low, in a true metal by some tenths of an eV.", "The lowest plasmon is taken as the first energy at which ε₁ rises through zero with an ε₂ under 2, or under 5 if that zero is sharp. The strongest peak of energy loss can lie far higher."], "values": {"unscreened_plasma_energy_of_free_electrons_eV": 2.64, "least_unscreened_plasma_energy_over_polarisations_eV": 2.49, "polarisation_of_plasmon_and_onset": "along c", "lowest_plasmon_eV": 3.59, "interband_onset_eV": null, "width_of_clear_window_above_plasmon_eV": 0.0, "reflectance_percent": {"450 nm": 62, "550 nm": 61, "633 nm": 61, "650 nm": 61}, "permittivity_at_633_nm": {"ε1": -7.4, "ε2": 15}, "interband_ε2": {"0.5 eV": 73, "0.75 eV": 35, "1 eV": 23, "1.25 eV": 18, "1.5 eV": 16, "2 eV": 14, "3 eV": 3.3, "5 eV": 6.5}, "plasmonic_quality_−ε1/ε2_at_633_nm": 0.49, "colour_CIELAB": {"L*": 83, "a*": -1, "b*": 0, "C*": 1}, "sunlight_absorbed_by_an_opaque_piece_percent": 39, "daylight_through_a_10_nm_film_percent": 34, "width_of_hyperbolic_range_eV": 0.0, "absorption_of_a_small_sphere_in_water_um2_per_um3": {"400 to 700 nm": 38, "700 to 1350 nm": 7.3}, "mean_interband_ε2_from_800_to_2500_nm": 30}, "structure": {"cell": {"a": 15.504, "b": 7.823, "c": 8.031}, "sites": [["Ca", "4a", 0, 0, 0], ["Ca", "16g", 0.1402, 0.1741, 0.3304], ["Au", "8d", 0.2007, 0, 0], ["Ga", "8f", 0, 0.1106, 0.6145]], "relaxed_in": "r²SCAN", "starting_structure": "a calculated one from the Alexandria database"}, "ground_state": {"method": "r²SCAN", "program": "dft", "energy_above_hull_meV_per_atom": 61, "magnetic_order": "none"}, "notes_on_the_results": {"notes": ["The free electrons' plasma energy is 2.64 eV (2.6 along a, 2.5 along b and 2.8 along c). The plasmon is given for light polarised along c, where the crystal conducts best. That polarisation's ε₁ first rises through zero at 1.44 eV, but with an ε₂ of 15 that is too damped to count as a plasmon. The lowest zero that is sharp, or has little loss, is the plasmon at 3.59 eV. By axis, the lowest plasmons are: 3.59 eV along a, 3.65 eV (a zero at 1.52 eV is too damped) along b and 3.59 eV (a zero at 1.44 eV is too damped) along c.", "Up to 8 eV, the mean ε₂ of the transitions between bands has a local peak of 6.5 at 5.0 eV. For light polarised along c, the ε₂ of the transitions between bands is already over 1 at 0.3 eV, the lowest energy that is looked at, so no onset is given. It is over 1 at the plasmon, so no clear window, in which it would stay under 1, opens there.", "Between 0.5 and 5 eV, a small sphere of it in water absorbs with its most prominent peak at 3.12 eV, where its cross-section for each volume is 111 μm² per μm³ and ε is −3.1 + 2.7i for the polarisation that absorbs most. The sphere's plasmon needs ε₁ near −3.5 and a small ε₂.", "From 1.45 eV to 1.72 eV, ε₁ is negative for one polarisation and positive for another, and that is the widest of several such stretches. But to count as hyperbolic it has to be larger in size than ε₂ in both, and no such range is 0.05 eV wide. Within that stretch it comes nearest at 1.60 eV, where ε is −9.4 + 16i along a, 1.1 + 17i along b and 3.4 + 18i along c."]}, "run_times": {"this_property": ["r²SCAN single point with independent-particle optics (18 atoms, 144 k-points, 36-point k-mesh for the optics, 299 bands, k·p interpolation between the k-points): 90 s on 16 vCPUs (Intel Xeon)."]}}